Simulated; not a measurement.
{"formula": "CoAm2O4", "space_group": "P-1", "property": "plasma frequency and Fermi velocity", "method": {"name": "r²SCAN+U (U = 2.3 eV on Co)", "program": "The DFT code and BoltzTraP2 26.3.1", "known_error": "In our tests on 28 metals, its plasma frequencies missed the measured ones by 13% in the median and were mostly too high, most of all in the magnets Fe and FeSn, at 1.7 and 2.6 times the measured."}, "notes": ["BoltzTraP2 interpolated the bands from 4846 irreducible k-points. The sums over the Fermi surface are at 300 K, without spin–orbit coupling. The plasma frequency is Drude's, unscreened. All electrons are taken to have one mean free path λ, which isn't calculated. Correlations that make electrons heavier are left out.", "In reality an actinide's 5f bands are much changed by spin–orbit coupling and by correlation, which are left out, so these figures are only a rough guide wherever those bands reach the Fermi level.", "These figures depend on the U, and this method can leave a real Mott insulator metallic.", "These are the figures of the magnetic order that is given, and can change much with that order.", "The remaining notes are on the crystal's structure and ground state.", "The crystal's structure is within 0.1 Å of space group C2/m.", "Nearly all the compounds of Am from which the hull is built are copies of like elements' compounds, so a missing competing phase is likelier than usual.", "A partly filled 5f shell has several states in r²SCAN, and a calculation can end in one that is up to 0.1 eV per atom above the lowest, with another gap and another ranking of the magnetic orders. In our tests against measurement, r²SCAN bound trivalent americium too weakly, by about 0.8 eV for each Am atom, and tetravalent by 0.4. So it can make americium divalent where it really isn't.", "The ground state's moments on americium are the spins alone, without the orbital moments that spin–orbit coupling brings. In trivalent americium, the usual kind, the orbital moment cancels the spin, so americium may really have no moment.", "r²SCAN puts the filled 5f levels of americium too high and the empty ones too low, which can close a gap, and then makes its magnetic order unreliable.", "r²SCAN+U can choose the wrong magnetic order, or give one to a crystal that really has none.", "With a U, an order of the d orbitals can distort a crystal far more than it really does."], "caution": "The crystal's structure or ground state is in some doubt; see the notes after the results.", "values": {"plasma_frequency_eV": 1.63, "rms_fermi_velocity_1e5_m_per_s": 1.78, "resistivity_times_mean_free_path_1e-16_ohm_m2": 52.9, "lowest_plasma_frequency_eV": 0.49, "highest_plasma_frequency_eV": 2.31, "resistivity_times_mean_free_path_along_best_axis_1e-16_ohm_m2": 27.0, "resistivity_times_mean_free_path_along_worst_axis_1e-16_ohm_m2": 164, "spin_polarisation_of_current_percent": -64}, "structure": {"cell": {"a": 3.865, "b": 6.822, "c": 7.583, "alpha": 106.12, "beta": 90.31, "gamma": 106.42}, "sites": [["Co", "1a", 0, 0, 0], ["Co", "1b", 0, 0, 0.5], ["Am", "2i", 0.3528, 0.7038, 0.1739], ["Am", "2i", 0.3626, 0.7297, 0.6794], ["O", "1d", 0.5, 0, 0], ["O", "1f", 0.5, 0, 0.5], ["O", "2i", 0.033, 0.0634, 0.266], ["O", "2i", 0.1711, 0.3618, 0.6324], ["O", "2i", 0.1768, 0.3482, 0.0402]], "relaxed_in": "r²SCAN+U (U = 2.3 eV on Co)", "starting_structure": "a guess, made by putting other elements into another crystal's structure, with its cell estimated from like compounds, by learned potentials and a fit to DFT's volumes"}, "ground_state": {"method": "r²SCAN+U", "program": "dft", "energy_above_hull_meV_per_atom": 188, "magnetic_order": "ferrimagnetic"}, "notes_on_the_results": {"notes": ["The plasma frequency is 2.31 eV at 2° from a, 1.55 at 2° from c and 0.49 normal to the ac plane, with a root mean square of 1.63.", "The resistivity times λ is 27.0 × 10⁻¹⁶ Ω m² at 4° from a, 73.5 at 7° from c and 164 at 6° from the normal to the ac plane, with a harmonic mean of 52.9.", "The mean plasma frequency is 0.69 eV for the majority spin and 1.48 eV for the minority spin, which add in squares. In these sums the two spins have 0.38 and 0.04 states per eV and atom, with root-mean-square velocities of 0.79 and 5.59 × 10⁵ m/s. With one relaxation time, the current's spin polarisation is 64%, in favour of the minority spin.", "The remaining notes are on the crystal's structure and ground state.", "The crystal's relaxation began in space group C2/m with 14 atoms in the primitive cell, and didn't keep that symmetry.", "One compound that might be among its lowest competing phases, Co₃Am₄O₁₀ (structure by analogy, space group P2_1/c, with 68 atoms in its primitive cell), went uncalculated, so the energy above the hull may be too low.", "Another structure of this formula, one built by analogy in space group P2_1/c, lies 39 meV per atom below the crystal.", "The lowest calculated mixture of competing phases rests on the fitted energy of Co, with which that metal's compounds are usually off by 0.1 eV for each of its atoms, and seldom by over 0.3. Alloys and other metal-rich compounds of Co are left out in r²SCAN+U, and one of them might lower the mixture.", "The crystal comes out as a metal with its U, which suits insulators: a U favours moments, and an order of charges or orbitals that would open a gap can be missed.", "Spin–orbit coupling takes the ground state's density of states at the Fermi level from 0.40 to 0.63 per eV per atom. So large a change may come from a sharp peak, and is then unreliable."]}, "run_times": {"this_property": ["r²SCAN+U single point with band energies, 24 runs (14 atoms, 546 k-points, spin-polarised): from 1.9 min (bands at 372 k-points) to 24 min (bands at 373 k-points) on 16 vCPUs, summing to 2.5 h.", "BoltzTraP2, band interpolation and Boltzmann transport, 3 runs (14 atoms, 12 bands): from 7 s (218 irreducible k-points) to 21 s (1,732 irreducible k-points) on 4 vCPUs (AMD EPYC), summing to 38 s.", "BoltzTraP2, band interpolation and Boltzmann transport (14 atoms, 13 bands, 4,846 irreducible k-points): 46 s on 32 vCPUs (AMD EPYC).", "Together these used 40 vCPU-hours."]}}